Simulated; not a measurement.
{"formula": "BiSe2", "space_group": "P1", "property": "effective masses", "method": {"name": "r²SCAN+rVV10 without spin–orbit coupling or phonons, as the bare bands' conductivity masses, averaged over each edge's carriers at 300 K", "program": "The DFT code and BoltzTraP2 26.3.1"}, "notes": ["A carrier's mass is the harmonic mean over directions.", "The distance to the next band is the least at one k-point, among the states within 0.1 eV of the edge.", "Spin–orbit coupling on its heavy atoms can change the masses markedly.", "Coordinates of k are in the reciprocal axes of the conventional cell.", "The remaining notes are on the crystal's structure and ground state.", "Without spin–orbit coupling, the gap in r²SCAN+rVV10 of a compound of Pb, Bi or Po can be far wider than the real one, as it is in PbTe and Bi₂Te₃.", "With spin–orbit coupling a gap in r²SCAN+rVV10 is usually too narrow, so it needn't be nearer the real one than the gap without."], "caution": "Some of these results are doubtful; see the notes after them.", "values": {"electron_mass_mₑ": 0.3, "electron_masses_by_direction_mₑ": {"at 3° from a": 0.18, "at 17° from the normal to the ac plane": 0.32, "at 16° from c": 0.73}, "electron_mass_within_layers_mₑ": 0.24, "electron_density_of_states_mass_mₑ": 0.58, "effective_density_of_conduction_states_at_300_K_per_cm3": 1.1e+19, "conduction_bottom_at": "near k = (0, 0.25, 0.13)", "distance_to_the_next_conduction_band_eV": 0.76, "hole_mass_mₑ": 0.78, "hole_masses_by_direction_mₑ": {"at 3° from b": 0.47, "at 7° from the normal to the bc plane": 1.1, "at 8° from the normal to the ab plane": 1.2}, "hole_mass_within_layers_mₑ": 0.66, "hole_density_of_states_mass_mₑ": 1.6, "effective_density_of_valence_states_at_300_K_per_cm3": 5e+19, "valence_top_at": "near k = (0.27, 0.46, 0)", "distance_to_the_next_valence_band_eV": 0.27}, "structure": {"cell": {"a": 4.104, "b": 5.724, "c": 8.148, "alpha": 107.3, "beta": 90.48, "gamma": 89.92}, "sites": [["Bi", "1a", 0, 0, 0], ["Bi", "1a", 0.0078, 0.274, 0.5758], ["Se", "1a", 0.0612, 0.4965, 0.9145], ["Se", "1a", 0.5008, 0.9578, 0.6961], ["Se", "1a", 0.5038, 0.0323, 0.2367], ["Se", "1a", 0.5047, 0.5655, 0.4781]], "relaxed_in": "r²SCAN+rVV10", "starting_structure": "a calculated one from the Alexandria database"}, "ground_state": {"method": "r²SCAN+rVV10", "program": "dft", "energy_above_hull_meV_per_atom": 104, "magnetic_order": "none"}, "notes_on_the_results": {"notes": ["The remaining notes are on the crystal's structure and ground state.", "Another structure of this formula, one from the Materials Project in space group C2/m, lies 88 meV per atom below the crystal."], "on_the_method": {"known_error": "Spin–orbit coupling takes much of this crystal's gap, so these masses can be far off, which our tests don't cover."}}, "run_times": {"this_property": ["r²SCAN+rVV10 single point with band energies, 5 runs (6 atoms, 60 k-points): from 11 s (bands at 162 k-points) to 18 s (bands at 320 k-points) on 16 vCPUs (AMD EPYC), summing to 70 s.", "r²SCAN+rVV10 single point with band energies (6 atoms, 60 k-points, bands at 2 k-points): 9 s on 4 vCPUs (AMD EPYC).", "BoltzTraP2, band interpolation and Boltzmann transport (6 atoms, 4 bands, 671 irreducible k-points): 16 s on 4 vCPUs (AMD EPYC).", "Together these used 20 vCPU-minutes."]}}